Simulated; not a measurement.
{"property": "binding energies and charge levels of a defect pair", "host": "monoclinic ZrO₂", "formula": "ZrO2", "space_group": "P2_1/c", "defect": "Mg on a site of Zr next to Ta on a site of Zr", "symbol": "Mg_Zr–Ta_Zr", "method": "The defects' values and the gaps are calculated by DFT, and not measured. The main ones are the hybrid HSE06's, with PBE0's and r²SCAN's beside them where those were obtained. The program is the DFT code, a plane-wave PAW code, at 420 eV, with one mean-value k-point in each supercell. In every functional the cell is held at r²SCAN's lattice, and the host's sites and the distances between them are r²SCAN's. At each charge r²SCAN relaxed many starts in the small cell (sites, bonds made or broken, spins and random moves), and the best of those in the main cell. HSE06 then relaxed the best few at the charges that might be stable, with further starts where a carrier might settle on one atom. PBE0, whose gap is wider, relaxed HSE06's lowest states again. Charged cells have Kumagai and Oba's correction (Phys. Rev. B 89, 195205), by our own code, with the static permittivity. Band edges are the perfect crystal's in the same functional, a hybrid's from a coarse mesh plus r²SCAN's change to a fine one, and they aren't shifted to the measured gap. As a check of the size, r²SCAN's lowest structures were relaxed again in the large cell. There is no spin–orbit coupling, dispersion term or vibrational energy. Each run's spin is collinear and fixed. Open shells with no net spin were tried only on dangling bonds in a covalent crystal, or where some moments had turned over by themselves. Holes on separate anions were mostly tried only with parallel spins, so their net spin is undecided.", "known_error": "Against 60 measured levels of pairs, most of them in Si and none a deep one in an oxide, this method's HSE06 missed by 0.09 eV on average and by at most 0.42, so close levels or spins may be in the wrong order, and 14 of the 60 came out metastable or at or beyond a band's edge. Against 18 measured binding energies HSE06 missed by 0.21 eV on average and by at most 0.74, nearly always binding too strongly. Other functionals' values weren't checked against measurements. Levels in wide-gap oxides and nitrides are probably less sure, since they move with the share of exact exchange. The large cell moved about 95% of r²SCAN's levels and bindings by 0.09 eV or less, though it tends to move a layered host's further. Searching 61 defects again, with three times the random moves, found a lower state in HSE06 for 5 of them, by 0.2 to 0.5 eV, and at 7 of 183 stable charges.", "definitions": "The two parts are nearest neighbours of their kinds of site, and an interstitial lies beside its partner or on an atom beside it. A binding energy is the separate parts' energy less the pair's, so it's positive where they attract. At a fixed charge the parts share it in the cheapest way that their counted states allow, which may leave a hole (h⁺) or an electron (e⁻) to the crystal. At a given Fermi level each has its own stable charge, and electrons come and go at that level. A neutral defect is the lowest of its neutral state and its charged ones with their carriers given to the crystal, at the band's edge or self-trapped. Each charge has the lowest sites, shape and spin that were found for it, so a level may join states on unlike sites. Levels are thermodynamic. Stable charges, structures and unlabelled values are HSE06's. A level at or just beyond an edge is of a localised state, and may lie inside the real gap, above all where HSE06's is too narrow. Another functional's values are for the same charges, from its own valence band, and may lie outside its own gap. They're left out where no such state was obtained in it, or its lowest isn't counted. A state isn't counted if a carrier has over 30% of its weight spread on the far half of the atoms, so shallow, hydrogen-like levels are missing, and such a donor or acceptor shows as charged across the gap. Nor is one in which the host breaks down at an extreme charge, by joining its anions with more holes than the parts bring or by further atoms leaving their sites, though most that have a milder charge's shape do count, as do most pairs with v_O at +2. Such states weren't searched in full. A state's energy is its cell's less the perfect cell's, with its electrons exchanged at the valence band's top and no reservoir for its atoms. Its nearest atoms are in Å from its middle. An atom's moment is the spin in its share of the cell, which can be a neighbour's dangling bond's. A small v is a vacancy.", "notes_with_values_in_HSE06_unless_they_name_another_method": ["Some of these results are doubtful; see the notes after them."], "band_gap_eV": {"HSE06": 5.21, "PBE0": 5.97, "r2SCAN": 4.16}, "binding_energies": {"at_fixed_charge": [{"reaction": "Mg_Zr(+1) + Ta_Zr(+1) → Mg_Zr–Ta_Zr(+2)", "binding_eV": {"HSE06": 0.04, "PBE0": 0.04}}, {"reaction": "Mg_Zr(0) + Ta_Zr(+1) → Mg_Zr–Ta_Zr(+1)", "binding_eV": {"HSE06": 0.13, "PBE0": 0.13, "r2SCAN": 0.13, "r2SCAN_in_the_large_cell": 0.15}}, {"reaction": "Mg_Zr(-2) + Ta_Zr(+1) → Mg_Zr–Ta_Zr(-1)", "binding_eV": {"HSE06": 0.51, "PBE0": 0.51, "r2SCAN": 0.5, "r2SCAN_in_the_large_cell": 0.49}}, {"reaction": "Mg_Zr(-2) + Ta_Zr(0) → Mg_Zr–Ta_Zr(-2)", "binding_eV": {"HSE06": 0.11, "PBE0": 0.11, "r2SCAN": 0.13, "r2SCAN_in_the_large_cell": 0.12}}], "by_fermi_level_in_HSE06": [{"fermi_level": "the host's own trapped hole's", "reaction": "Mg_Zr(+2) + Ta_Zr(+1) + e⁻ → Mg_Zr–Ta_Zr(+2)", "doubt": "Undecided, since in HSE06 it would move by -1.5 eV with the rearranged states that aren't counted.", "binding_eV": {"HSE06": -0.02}}, {"fermi_level": "mid-gap", "reaction": "Mg_Zr(-2) + Ta_Zr(+1) → Mg_Zr–Ta_Zr(-1)", "binding_eV": {"HSE06": 0.51}}, {"fermi_level": "the conduction band's bottom", "reaction": "Mg_Zr(-2) + Ta_Zr(0) → Mg_Zr–Ta_Zr(-2)", "binding_eV": {"HSE06": 0.11}}], "between_neutral_defects_in_HSE06": {"binding_eV": {"HSE06": 3.21}, "with_their_carriers_in_the_crystal": []}, "further_apart_in_r2SCAN": {"charge": -1, "about": "Some pairings beyond nearest neighbours, on the nearest pair's kinds of site, each relaxed once at its spin, with no search. A negative energy means that it's bound more strongly.", "pairings": [{"sites_apart_Å": 4.56, "energy_above_the_nearest_pair_eV": {"r2SCAN": 0.21}}]}}, "stable_charges_in_HSE06": [2, 1, -1, -2], "charge_transition_levels": [{"transition": "(+2/+1)", "above_valence_band_eV": {"HSE06": 0.57, "PBE0": 0.96}, "below_conduction_band_in_HSE06_eV": 4.63}, {"transition": "(+1/-1)", "above_valence_band_eV": {"HSE06": 1.17, "PBE0": 1.55, "r2SCAN": 0.38, "r2SCAN_in_the_large_cell": 0.4}, "below_conduction_band_in_HSE06_eV": 4.04}, {"transition": "(-1/-2)", "above_valence_band_eV": {"HSE06": 4.96, "PBE0": 5.36, "r2SCAN": 4.23, "r2SCAN_in_the_large_cell": 4.24}, "below_conduction_band_in_HSE06_eV": 0.24}], "levels_of_metastable_charges_between": [{"transition": "(+1/0)", "above_valence_band_eV": {"HSE06": 1.49, "r2SCAN": 0.56}, "below_conduction_band_in_HSE06_eV": 3.72}, {"transition": "(0/-1)", "above_valence_band_eV": {"HSE06": 0.85, "r2SCAN": 0.2}, "below_conduction_band_in_HSE06_eV": 4.36}], "parts_alone": {"Mg_Zr": {"stable_charges_in_HSE06": [2, 1, 0, -2], "charge_transition_levels": [{"transition": "(+2/+1)", "above_valence_band_eV": {"HSE06": 0.23, "PBE0": 0.61}, "below_conduction_band_in_HSE06_eV": 4.98}, {"transition": "(+1/0)", "above_valence_band_eV": {"HSE06": 0.66, "PBE0": 1.04}, "below_conduction_band_in_HSE06_eV": 4.55}, {"transition": "(0/-2)", "above_valence_band_eV": {"HSE06": 1.36, "PBE0": 1.74, "r2SCAN": 0.57, "r2SCAN_in_the_large_cell": 0.57}, "below_conduction_band_in_HSE06_eV": 3.85}], "levels_of_metastable_charges_between": [{"transition": "(0/-1)", "above_valence_band_eV": {"HSE06": 1.71, "PBE0": 2.09, "r2SCAN": 0.77, "r2SCAN_in_the_large_cell": 0.79}, "below_conduction_band_in_HSE06_eV": 3.5}, {"transition": "(-1/-2)", "above_valence_band_eV": {"HSE06": 1.0, "PBE0": 1.39, "r2SCAN": 0.36, "r2SCAN_in_the_large_cell": 0.35}, "below_conduction_band_in_HSE06_eV": 4.2}]}, "Ta_Zr": {"stable_charges_in_HSE06": [1, 0], "charge_transition_levels": [{"transition": "(+1/0)", "above_valence_band_eV": {"HSE06": 4.57, "PBE0": 4.96, "r2SCAN": 3.87, "r2SCAN_in_the_large_cell": 3.87}, "below_conduction_band_in_HSE06_eV": 0.64}]}}, "states": [{"method": "HSE06", "charge": 2, "stable_for_fermi_levels_eV": [0.0, 0.57], "net_spin_μB": 1, "structure": "One Mg lies on a 7-fold site of Zr, with 7 O at 2.04 to 2.41 Å. One Ta lies on a 7-fold site of Zr, with 7 O at 1.94 to 2.26 Å. Those two atoms are 3.19 Å apart. Of the host's other atoms, these have drawn together: O–O from 2.80 to 1.44 Å. Of the host's other atoms, these have drawn apart: O–Zr from 2.16 to 3.11 Å. Its largest moments, in μB, are 0.79 on O and 0.11 on O.", "energy_eV": {"HSE06": -3479.368}, "of_which_Kumagai_Oba_correction_eV": 0.026, "nearest_atoms": ["Mg -1.01 -1.21 -0.20", "Ta 1.01 1.21 0.20", "O 2.19 -0.16 -0.51", "O 2.61 2.36 0.50", "O -0.44 0.20 1.15", "O -2.47 -2.64 -0.32", "O 0.37 2.68 -1.12", "O 1.77 0.57 2.02", "O -2.82 -0.21 -0.60", "O 0.29 -2.49 -1.28", "O -0.05 0.25 -1.42", "O -0.23 -2.45 1.45", "O -0.08 2.78 1.41", "O -2.36 -2.47 -1.75"], "next_state_found": {"method": "HSE06", "higher_by_eV": {"HSE06": 1.05}, "net_spin_μB": 1, "structure": "One Mg lies 0.32 Å from a 7-fold site of Zr, with 6 O at 1.97 to 2.17 Å. One Ta lies on a 7-fold site of Zr, with 7 O at 1.88 to 2.32 Å. Those two atoms are 3.38 Å apart. Of the host's other atoms, these have drawn together: O–O from 2.97 to 1.46 Å. Its largest moments, in μB, are 0.89 on O."}}, {"method": "HSE06", "charge": 1, "stable_for_fermi_levels_eV": [0.57, 1.17], "net_spin_μB": 0, "structure": "One Mg lies on a 7-fold site of Zr, with 7 O at 2.05 to 2.34 Å. One Ta lies on a 7-fold site of Zr, with 7 O at 1.94 to 2.25 Å. Those two atoms are 3.23 Å apart. Of the host's other atoms, these have drawn together: O–O from 2.80 to 1.46 Å. Of the host's other atoms, these have drawn apart: O–Zr from 2.16 to 3.05 Å.", "energy_eV": {"HSE06": -3478.794}, "of_which_Kumagai_Oba_correction_eV": -0.06, "nearest_atoms": ["Mg -1.09 -1.18 -0.21", "Ta 1.09 1.18 0.21", "O 2.27 -0.18 -0.49", "O 2.70 2.33 0.51", "O -0.37 0.17 1.16", "O -2.31 -2.83 -0.30", "O -2.87 -0.20 -0.59", "O 0.45 2.65 -1.10", "O 1.86 0.53 2.03", "O 0.03 0.22 -1.40", "O 0.39 -2.51 -1.26", "O 0.03 2.74 1.43", "O -2.24 -2.47 -1.71", "O -0.13 -2.48 1.49"], "next_state_found": {"method": "HSE06", "higher_by_eV": {"HSE06": 0.11}, "net_spin_μB": 0, "structure": "One Mg lies on a 7-fold site of Zr, with 7 O at 2.04 to 2.45 Å. One Ta lies on a 7-fold site of Zr, with 6 O at 1.93 to 2.18 Å. Those two atoms are 3.76 Å apart. Of the host's other atoms, these have drawn together: O–O from 2.80 to 1.45 Å."}}, {"method": "HSE06", "charge": 0, "stable_for_fermi_levels_eV": null, "net_spin_μB": 1, "structure": "One Mg lies on a 7-fold site of Zr, with 7 O at 2.08 to 2.59 Å. One Ta lies on a 7-fold site of Zr, with 7 O at 1.87 to 2.29 Å. Those two atoms are 3.79 Å apart. Its largest moments, in μB, are 0.87 on O.", "energy_eV": {"HSE06": -3477.307}, "of_which_Kumagai_Oba_correction_eV": 0}, {"method": "HSE06", "charge": -1, "stable_for_fermi_levels_eV": [1.17, 4.96], "net_spin_μB": 0, "structure": "One Mg lies on a 7-fold site of Zr, with 7 O at 2.02 to 2.61 Å. One Ta lies on a 7-fold site of Zr, with 7 O at 1.94 to 2.28 Å. Those two atoms are 3.48 Å apart.", "energy_eV": {"HSE06": -3476.461}, "of_which_Kumagai_Oba_correction_eV": 0.2, "nearest_atoms": ["Mg 0.18 1.09 -1.34", "Ta -0.18 -1.09 1.34", "O -1.35 0.26 2.09", "O -0.87 -0.52 -0.42", "O 1.42 -0.19 0.57", "O -1.80 -2.26 1.10", "O -1.52 2.16 -1.58", "O 0.47 -2.56 2.70", "O -0.56 0.30 -3.17", "O 0.96 2.48 0.18", "O 0.90 -0.11 3.03", "O 1.84 -0.11 -2.23", "O 1.39 2.63 -2.50", "O 0.89 -2.71 0.15"]}, {"method": "HSE06", "charge": -2, "stable_for_fermi_levels_eV": [4.96, 5.21], "net_spin_μB": 1, "structure": "One Mg lies on a 7-fold site of Zr, with 7 O at 2.04 to 2.58 Å. One Ta lies on a 7-fold site of Zr, with 7 O at 2.00 to 2.25 Å. Those two atoms are 3.17 Å apart. Its largest moments, in μB, are 0.62 on Ta.", "energy_eV": {"HSE06": -3471.499}, "of_which_Kumagai_Oba_correction_eV": 0.546, "nearest_atoms": ["Mg 1.19 -0.21 1.03", "Ta -1.19 0.21 -1.03", "O 0.44 -0.94 -0.86", "O -0.55 0.83 0.76", "O -0.02 1.65 -1.82", "O 0.12 -1.78 1.88", "O -2.84 1.30 -0.08", "O -1.84 -1.30 -2.47", "O 2.86 -1.38 0.12", "O 1.97 1.23 2.56", "O -2.29 -1.36 0.15", "O -2.31 1.21 -2.69", "O 2.41 1.35 -0.12", "O 2.52 -1.40 2.88"], "next_state_found": {"method": "HSE06", "higher_by_eV": {"HSE06": 0.02}, "net_spin_μB": 1, "structure": "One Ta lies on a 7-fold site of Zr, with 7 O at 2.03 to 2.22 Å. One Mg lies on a 7-fold site of Zr, with 6 O at 2.02 to 2.27 Å. Those two atoms are 3.66 Å apart. Its largest moments, in μB, are 0.60 on Ta."}}, {"method": "HSE06", "charge": -3, "stable_for_fermi_levels_eV": null, "net_spin_μB": 0, "structure": "One Mg lies on a 7-fold site of Zr, with 7 O at 2.03 to 2.57 Å. One Ta lies on a 7-fold site of Zr, with 7 O at 1.94 to 2.31 Å. Those two atoms are 3.19 Å apart.", "energy_eV": {"HSE06": -3465.97}, "of_which_Kumagai_Oba_correction_eV": 0.997}, {"method": "HSE06", "charge": -5, "stable_for_fermi_levels_eV": null, "net_spin_μB": 0, "structure": "One Mg lies on a 7-fold site of Zr, with 6 O at 2.03 to 2.25 Å. One Ta lies 0.32 Å from a 7-fold site of Zr, with 7 O at 2.05 to 2.31 Å and 1 Zr at 2.78 Å. Those two atoms are 3.40 Å apart.", "energy_eV": {"HSE06": -3454.492}, "of_which_Kumagai_Oba_correction_eV": 2.416}], "search": {"charges_tried": [-5, -4, -3, -2, -1, 0, 1, 2, 3], "r2SCAN_relaxations_in_the_small_cell": 522, "r2SCAN_relaxations_in_the_main_cell": 59, "HSE06_relaxations": 38}, "host_crystal": {"lattice": "relaxed in r²SCAN", "primitive_cell_Å": ["5.1540 0.0000 -0.0098", "0.0000 5.2256 0.0000", "-0.8618 0.0000 5.2606"], "atoms_Å": ["Zr 0.9036 0.2201 1.5249", "Zr 3.3885 5.0055 3.7259", "Zr 3.8195 2.8328 1.0956", "Zr 0.4727 2.3927 4.1552", "O -0.1904 3.8812 2.7459", "O 4.4826 1.3444 2.5049", "O 4.0516 1.2684 5.1352", "O 0.2405 3.9572 0.1156", "O 1.6574 0.8734 3.4432", "O 2.6348 4.3522 1.8076", "O 2.2039 3.4861 4.4379", "O 2.0883 1.7394 0.8129"], "static_permittivity_in_r2SCAN_xx_yy_zz": [22.5, 21.0, 16.8], "supercells": {"small": {"atoms": 72, "nearest_image_Å": 9.6}, "main": {"atoms": 144, "nearest_image_Å": 12.5, "matrix": [[-1, -2, -1], [1, -2, 1], [-2, 1, 1]], "k_point": [0.23, -0.23, 0.208]}, "large": {"atoms": 288, "nearest_image_Å": 16}}}, "notes_on_the_results": {"notes_with_values_in_HSE06_unless_they_name_another_method": ["Mg_Zr–Ta_Zr(+2) has more bonds between the host's anions than at -1, so its further holes may be held by the rearranged host as much as by the defect.", "Mg_Zr–Ta_Zr(+1) has more bonds between the host's anions than at -1, so its further holes may be held by the rearranged host as much as by the defect.", "Mg_Zr–Ta_Zr(+2) has a state in which atoms of the host have joined or left their sites to take the further holes, which isn't counted. It would lie under the less positive charges for a Fermi level below 0.78 eV. The state that is given lies 0.20 eV above it.", "Mg_Zr(+2) has more bonds between the host's anions than at -2, so its further holes may be held by the rearranged host as much as by the defect.", "Mg_Zr(+1) has more bonds between the host's anions than at -2, so its further holes may be held by the rearranged host as much as by the defect.", "Mg_Zr(+1) has a state in which atoms of the host have joined or left their sites to take the further holes, which isn't counted. It would lie under the less positive charges for a Fermi level below 0.91 eV. The state that is given lies 0.25 eV above it.", "Mg_Zr(+2) has a state in which atoms of the host have joined or left their sites to take the further holes, which isn't counted. It would lie under the less positive charges for a Fermi level below 0.95 eV. The state that is given lies 1.01 eV above it.", "Ta_Zr(+3) has a state in which atoms of the host have joined or left their sites to take the further holes, which isn't counted. It would lie under the less positive charges for a Fermi level below 0.52 eV.", "In HSE06 the host traps a hole by itself, 0.17 eV from the band's edge, so a further one that a defect holds no more than 0.05 eV deeper isn't counted."]}, "run_times": ["search of many r²SCAN relaxations, four at a time, in the small cell, 13 runs (72 atoms): 513 to 1,591 s each on 16 vCPUs (AMD EPYC, Intel Xeon).", "r²SCAN relaxation, in the main cell, 61 runs: 39 to 479 s each on 8 vCPUs (AMD EPYC, Intel Xeon).", "HSE06 band edges, in the primitive cell (12 atoms): 15 s on 32 vCPUs (AMD EPYC).", "r²SCAN band edges, in the primitive cell, 2 runs (12 atoms): 4 to 33 s each on 32 vCPUs (AMD EPYC).", "HSE06 relaxation, in the main cell, 39 runs: 6 to 30 s each on one H100.", "r²SCAN relaxation, in the large cell, 5 runs: 4 to 13 s each on one H100.", "PBE0 relaxation, in the main cell, 5 runs: 6 to 13 s each on one H100.", "PBE0 band edges, in the primitive cell (12 atoms): 13 s on 32 vCPUs (AMD EPYC)."]}